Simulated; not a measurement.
{"formula": "Cu2Ag3Zn4", "space_group": "C2/m", "property": "Bader charges", "method": {"name": "r²SCAN, with Bader's analysis of the density", "program": "our DFT code", "known_error": "In our tests on over 100 crystals, our DFT code's and VASP's mean charges of an element differed by 0.01 e in the median, and by about 0.3 e at most, in perchlorates, where our DFT code's match a calculation with all the electrons."}, "notes": ["Sites are numbered by element in the order of the structure's list, and are given only where an element's atoms differ by 0.05 e or more.", "A Bader charge is not an oxidation state: in a salt it's usually smaller, and in an alloy it also counts how the atoms share the space.", "Our own script averages the atoms' charges, and gives any maximum of the density on a bond between two like atoms of a non-metal or metalloid to those atoms.", "Electrons between the atoms, as in an electride, count as an atom's unless the density has a maximum there."], "caution": "The crystal's structure or ground state is in some doubt; see the notes after the results.", "structure": {"cell": {"a": 9.682, "b": 3.042, "c": 9.247, "beta": 107.53}, "sites": [["Cu", "4i", 0.3287, 0, 0.7846], ["Ag", "2a", 0, 0, 0], ["Ag", "4i", 0.3418, 0, 0.434], ["Zn", "4i", 0.0188, 0, 0.3201], ["Zn", "4i", 0.3279, 0, 0.1156]], "relaxed_in": "r²SCAN", "starting_structure": "a calculated one from the Alexandria database"}, "values": {"mean_charges_e": {"Cu": -0.06, "Ag": -0.21, "Zn": 0.19}, "charges_of_unlike_sites_e": {"Ag1": -0.26, "Ag2": -0.19, "Zn1": 0.22, "Zn2": 0.16}, "mean_basin_volumes_Å3": {"Cu": 12.8, "Ag": 17.0, "Zn": 13.3}}, "ground_state": {"method": "r²SCAN", "program": "our DFT code", "energy_above_hull_meV_per_atom": 66, "magnetic_order": "none"}, "notes_on_the_results": {"notes": ["The remaining notes are on the crystal's structure and ground state.", "The crystal's relaxation moved far from the starting structure."]}, "run_times": {"this_property": ["Our DFT code, r²SCAN single point with Bader charges (9 atoms, 756 k-points): 20 s on 16 vCPUs (AMD EPYC)."]}}